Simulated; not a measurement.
{"material": "ZrSSe (S–Zr–Se from the bottom) on SnSe₂, antiparallel", "series": ["One layer on SnSe₂, antiparallel, on a common lattice: the upper layer changes", "ZrSSe (S–Zr–Se from the bottom) on one layer, antiparallel, on a common lattice: the lower layer changes"], "method": "Plane-wave PAW DFT in VASP, with static nuclei and a dipole correction, for a free-standing stack. It's relaxed in r²SCAN+rVV10 at 380 eV and 12×12 k-points, and again in each of rev-vdW-DF2, optB86b-vdW and LDA, on that method's own lattice. The layers are strained to one lattice, at which their tensions cancel, so there is no moiré. HSE06-D3(BJ) gives single points on the r²SCAN+rVV10 structures, at 350 eV and 9×9 k-points. Levels are generalised Kohn–Sham ones, on the mesh and the lines of symmetry, or for HSE06 on its mesh and at the main method's edges and valleys. Spin–orbit coupling is left out unless it's named, and starts with spin were tried in r²SCAN+rVV10. Each layer's type of structure is assumed, and it may never have been made in that form. The whole upper layer is shifted along the cell's long diagonal, and at each shift only its mean place in the plane is held. Each stacking keeps its symmetry, which in the hollows is threefold. Barriers and stresses are read from a Fourier series through those energies and slopes. Real bilayers switch by moving their walls, so the barrier gives no coercive field. The FFT grids are set by hand, so that compared runs share them, and VASP warns wherever one is under its accurate size.", "definitions": "In the eclipsed stacking the facing anions lie over each other, and the hollow ones are a third and two thirds of the cell's long diagonal from it. A stacking's letters are its planes' sites from the bottom, with capitals for the anions and a space between layers. Two layers are parallel if the sites run the same way from the first plane of each to its second. The binding energy is against the layers alone on the same lattice, per area of one interface, and a spacing is between the facing planes of atoms. The potential's step is the electrostatic potential in the vacuum above less that below, and so is positive where the dipole points up. An electron's vacuum level is that much higher below than above. The polarisation is the dipole per area, which is ε₀ times the step. The moved electrons are those that cross the middle of a gap as the layers are put together.", "known_errors": ["Against measurements, r²SCAN+rVV10's mean absolute error, as a share of their mean, is 16% for the steps of BN's and four dichalcogenides' parallel stacks of 2 to 6 layers (chiefly Wang et al., arXiv:2108.07659, and Cao et al., arXiv:2407.20303; 14 values, mostly too low; 18% in changes between like cases, with 13 of 16 the right way; mark met); 2.8% for a BN bilayer's steps up to 1.7 GPa (arXiv:2609.30491; 5 values, mostly too high; 13% in changes between like cases, with 10 of 10 the right way; mark met); 6% for the splittings at K between the layers of WSe₂ (2 values; 36% in changes between like cases, with 1 of 1 the right way; mark met); 7% for bilayers' shear modes (10 values, mostly too low; 29% in changes between like cases, with 4 of 4 the right way; mark met); 6% for their breathing modes (7 values, mostly too low; 48% in changes between like cases, with 5 of 5 the right way; mark met); 51% for a shear wall's width in WS₂ (Weston et al., arXiv:1911.12664, who don't define it; 1 value, too high; mark missed); 0.3% for hexagonal layers' lattice constants, against their bulk crystals' (11 values, mostly too high; 2.2% in changes between like cases, with 53 of 53 the right way; mark met); 1.6% for the distances between layers' middles, against their bulk crystals' (13 values, mostly too high; 3.4% in changes between like cases, with 67 of 67 the right way; mark met). The marks are our own, and were set beforehand.", "Barriers and binding energies weren't checked against measurements. In an early sample of these bilayers, the bridge's energy differs from the RPA's by 6% (40 cases, and 30% at worst) in r²SCAN+rVV10, and by 77% (40 cases, mostly above, and 124% at worst) in HSE06-D3(BJ). Neither the RPA nor HSE06-D3(BJ) has its own spacings, on which that energy depends steeply.", "The LDA has no long-range dispersion. Its binding energies in an early sample of bilayers differ from r²SCAN+rVV10's by 34% (144 cases, mostly below, and 50% at worst).", "In an early sample, Quantum ESPRESSO differs from VASP by 7% (47 cases, mostly below, and at worst −9.9 against +1.9 mV) in the step, and 11% (56 cases, mostly below, and 18% at worst) in the bridge's energy. Each such percentage is the sum of the differences' sizes over the sum of the values'. A later case can differ by more than the sample's worst.", "A Janus layer's own step differs between the codes through Quantum ESPRESSO's potentials, which were made for PBE. In one MoSSe layer its step is 11% under VASP's with PseudoDojo's and 5% over with SG15's, while harder potentials move VASP's by under 2%.", "Band edges and gaps weren't checked against measurements. These methods' gaps, HSE06's included, are usually under a free layer's quasiparticle gap."], "layers_from_the_bottom": [{"layer": "SnSe₂", "structure": "octahedral (T)", "r²SCAN+rVV10": {"own_lattice_constant_A": 3.816, "strain_percent": -1.11, "size_of_its_own_step_V": 0.0}}, {"layer": "ZrSSe (S–Zr–Se from the bottom)", "structure": "octahedral (T)", "r²SCAN+rVV10": {"own_lattice_constant_A": 3.733, "strain_percent": 1.07, "size_of_its_own_step_V": 0.092}}], "symmetry": "The two hollow stackings aren't related by symmetry, so they can differ in energy, and their dipoles needn't be opposite.", "lattice_constant_A": {"r²SCAN+rVV10": 3.773, "rev-vdW-DF2": 3.772, "optB86b-vdW": 3.766, "LDA": 3.713}, "binding_energy_in_the_lower_hollow_meV_per_A2": {"r²SCAN+rVV10": 16.31, "LDA": 12.07}, "stackings": {"first hollow": {"sites": "AbC AcB", "spacing_A": {"r²SCAN+rVV10": 3.156, "rev-vdW-DF2": 3.057, "optB86b-vdW": 3.062, "LDA": 2.923}, "potential's_step_mV": {"r²SCAN+rVV10": -104.9, "rev-vdW-DF2": -89.7, "optB86b-vdW": -86.5, "LDA": -126.7, "HSE06-D3(BJ)": -85.6}, "upward_force_left_on_the_upper_layer_eV_per_A_per_cell": {"HSE06-D3(BJ)": -0.109}, "electrons_moved_up_1e12_per_cm2": {"r²SCAN+rVV10": [0.29]}, "shear_mode_of_rigid_layers_per_cm": {"r²SCAN+rVV10": 12.6, "rev-vdW-DF2": 12.4, "optB86b-vdW": 12.5, "LDA": 11.7}, "breathing_mode_of_rigid_layers_per_cm": {"r²SCAN+rVV10": 29.4, "rev-vdW-DF2": 30.0, "optB86b-vdW": 29.9, "LDA": 31.1}, "gap_eV": {"r²SCAN+rVV10": 0.999, "rev-vdW-DF2": 0.581, "rev-vdW-DF2 with spin–orbit coupling": 0.492, "optB86b-vdW": 0.587, "LDA": 0.51, "HSE06": 1.364}, "valence_and_conduction_edges_against_the_vacuum_above_eV": {"r²SCAN+rVV10": [-6.333, -5.334], "rev-vdW-DF2": [-6.078, -5.497], "rev-vdW-DF2 with spin–orbit coupling": [-5.976, -5.483], "optB86b-vdW": [-6.028, -5.441], "LDA": [-6.065, -5.555], "HSE06": [-6.516, -5.152]}, "their_places": {"r²SCAN+rVV10": ["0.24 of the way from Γ to M, with 99% and 1% on the layers from the bottom", "M, with 64% and 36% on the layers from the bottom"], "rev-vdW-DF2 with spin–orbit coupling": ["Γ, with 80% and 20% on the layers from the bottom", "M, with 63% and 37% on the layers from the bottom"], "HSE06": ["0.24 of the way from Γ to M, with 99% and 1% on the layers from the bottom", "M, with 65% and 35% on the layers from the bottom"]}}, "second hollow": {"sites": "AbC BaC", "energy_over_the_first_hollow_meV_per_cell": {"r²SCAN+rVV10": -11.33, "optB86b-vdW": -13.07, "LDA": -19.82, "HSE06-D3(BJ)": -16.11}, "spacing_A": {"r²SCAN+rVV10": 3.086, "rev-vdW-DF2": 2.988, "optB86b-vdW": 2.995, "LDA": 2.83}, "potential's_step_mV": {"r²SCAN+rVV10": -114.6, "rev-vdW-DF2": -101.5, "optB86b-vdW": -101.0, "LDA": -144.9, "HSE06-D3(BJ)": -85.7}, "upward_force_left_on_the_upper_layer_eV_per_A_per_cell": {"HSE06-D3(BJ)": -0.109}, "electrons_moved_up_1e12_per_cm2": {"r²SCAN+rVV10": [0.4]}, "shear_mode_of_rigid_layers_per_cm": {"r²SCAN+rVV10": 15.6, "rev-vdW-DF2": 15.6, "optB86b-vdW": 15.6, "LDA": 16.5}, "breathing_mode_of_rigid_layers_per_cm": {"r²SCAN+rVV10": 30.7, "rev-vdW-DF2": 31.7, "optB86b-vdW": 31.5, "LDA": 34.9}, "gap_eV": {"r²SCAN+rVV10": 1.043, "rev-vdW-DF2": 0.608, "rev-vdW-DF2 with spin–orbit coupling": 0.519, "optB86b-vdW": 0.624, "LDA": 0.568, "HSE06": 1.414}, "valence_and_conduction_edges_against_the_vacuum_above_eV": {"r²SCAN+rVV10": [-6.345, -5.303], "rev-vdW-DF2": [-6.093, -5.485], "rev-vdW-DF2 with spin–orbit coupling": [-5.986, -5.467], "optB86b-vdW": [-6.045, -5.422], "LDA": [-6.074, -5.506], "HSE06": [-6.518, -5.104]}, "their_places": {"r²SCAN+rVV10": ["0.24 of the way from Γ to M, with 99% and 1% on the layers from the bottom", "M, with 94% and 6% on the layers from the bottom"], "rev-vdW-DF2 with spin–orbit coupling": ["Γ, with 74% and 26% on the layers from the bottom", "M, with 91% and 9% on the layers from the bottom"], "HSE06": ["0.24 of the way from Γ to M, with 99% and 1% on the layers from the bottom", "M, with 95% and 5% on the layers from the bottom"]}}, "bridge": {"sites": "midway between the hollows", "energy_over_the_first_hollow_meV_per_cell": {"r²SCAN+rVV10": 7.86, "LDA": 2.96, "HSE06-D3(BJ)": 13.96}, "spacing_A": {"r²SCAN+rVV10": 3.217, "LDA": 2.965}, "potential's_step_mV": {"r²SCAN+rVV10": -120.4, "LDA": -161.2, "HSE06-D3(BJ)": -93.8}, "upward_force_left_on_the_upper_layer_eV_per_A_per_cell": {"HSE06-D3(BJ)": -0.104}}, "eclipsed": {"sites": "AbC CbA", "energy_over_the_first_hollow_meV_per_cell": {"r²SCAN+rVV10": 63.36, "optB86b-vdW": 63.16, "LDA": 51.37, "HSE06-D3(BJ)": 104.0}, "spacing_A": {"r²SCAN+rVV10": 3.694, "rev-vdW-DF2": 3.577, "optB86b-vdW": 3.576, "LDA": 3.458}, "potential's_step_mV": {"r²SCAN+rVV10": -147.5, "rev-vdW-DF2": -131.6, "optB86b-vdW": -128.2, "LDA": -190.8, "HSE06-D3(BJ)": -118.1}, "upward_force_left_on_the_upper_layer_eV_per_A_per_cell": {"HSE06-D3(BJ)": -0.087}}}, "sliding_between_the_hollows": {"change_in_the_step_from_the_first_to_the_second_mV": {"r²SCAN+rVV10": -9.7, "rev-vdW-DF2": -11.9, "optB86b-vdW": -14.5, "LDA": -18.1, "HSE06-D3(BJ)": -0.1}, "half_the_change_in_polarisation_pC_per_m": {"r²SCAN+rVV10": 0.043, "rev-vdW-DF2": 0.053, "optB86b-vdW": 0.064, "LDA": 0.08, "HSE06-D3(BJ)": 0.001}, "methods_agree_on_that_change's_sign": "too small to tell in some", "methods_agree_on_the_lower_hollow": "yes", "barrier_from_the_lower_hollow_meV_per_cell": {"r²SCAN+rVV10": 19.63, "LDA": 24.53}, "barrier_from_the_lower_hollow_meV_per_A2": {"r²SCAN+rVV10": 1.593, "LDA": 2.055}, "barrier_from_the_higher_hollow_meV_per_cell": {"r²SCAN+rVV10": 8.3, "LDA": 4.7}, "largest_shear_stress_out_of_the_lower_hollow_MPa": {"r²SCAN+rVV10": 335.0, "optB86b-vdW": 342.0, "LDA": 398.0}}, "r²SCAN+rVV10_along_the_long_diagonal": {"shift_from_the_eclipsed_stacking_A": [0.0, 1.089, 2.178, 2.723, 3.268, 3.812, 4.357, 5.446], "energy_meV_per_cell": [63.36, 37.16, 0.0, 5.51, 7.86, -1.55, -11.33, 35.62], "spacing_A": [3.694, 3.447, 3.156, 3.199, 3.217, 3.148, 3.086, 3.437], "potential's_step_mV": [-147.5, -135.3, -104.9, -110.5, -120.4, -122.4, -114.6, -146.1]}, "r²SCAN+rVV10_structure_in_the_second_hollow": {"cell_A": [[3.2676, -1.8866, 0.0], [3.2676, 1.8866, 0.0], [0.0, 0.0, 24.0]], "fractional_positions": {"Se": "0.0000 0.0000 0.3074; 0.6667 0.6667 0.4402; 0.6667 0.6667 0.6926", "Sn": "0.3333 0.3333 0.3738", "S": "0.3333 0.3333 0.5688", "Zr": "0.0000 0.0000 0.6258"}}, "run_times": ["r²SCAN+rVV10 relaxation in VASP, 15 runs (3 to 6 atoms): 50 to 599 s each on 8 vCPUs (AMD EPYC, Intel Xeon).", "r²SCAN+rVV10 relaxation in VASP, 6 runs (6 atoms): 372 to 690 s each on 16 vCPUs (AMD EPYC, Intel Xeon).", "r²SCAN+rVV10 single point and bands in VASP, 2 runs (6 atoms): 131 to 213 s each on 16 vCPUs (AMD EPYC).", "r²SCAN+rVV10 single points in VASP, 2 runs (6 atoms): 578 to 686 s each on 8 vCPUs (AMD EPYC, Intel Xeon).", "rev-vdW-DF2 relaxation in VASP, 18 runs (3 to 6 atoms): 34 to 516 s each on 8 vCPUs (AMD EPYC, Intel Xeon).", "rev-vdW-DF2 single point and bands in VASP, 2 runs (6 atoms): 116 to 208 s each on 8 vCPUs (AMD EPYC).", "rev-vdW-DF2 single point and bands with spin–orbit coupling in VASP, 2 runs (6 atoms): 514 to 585 s each on 16 vCPUs (AMD EPYC).", "rev-vdW-DF2 single points in VASP, 2 runs (6 atoms): 251 to 254 s each on 8 vCPUs (AMD EPYC).", "optB86b-vdW relaxation in VASP, 18 runs (3 to 6 atoms): 38 to 595 s each on 8 vCPUs (AMD EPYC, Intel Xeon).", "optB86b-vdW single point and bands in VASP, 2 runs (6 atoms): 117 to 191 s each on 8 vCPUs (AMD EPYC).", "optB86b-vdW single points in VASP, 2 runs (6 atoms): 274 to 316 s each on 8 vCPUs (AMD EPYC).", "LDA relaxation in VASP, 18 runs (3 to 6 atoms): 20 to 502 s each on 8 vCPUs (AMD EPYC, Intel Xeon).", "LDA single point and bands in VASP, 2 runs (6 atoms): 175 to 215 s each on 8 vCPUs (AMD EPYC).", "LDA single points in VASP, 2 runs (6 atoms): 203 to 227 s each on 8 vCPUs (AMD EPYC).", "HSE06-D3(BJ) single point in VASP, 4 runs (6 atoms): 977 to 2,215 s each on 32 vCPUs (AMD EPYC).", "r²SCAN+rVV10 single points with spin in VASP, 2 runs (6 atoms): 287 to 307 s each on 8 vCPUs (AMD EPYC).", "r²SCAN+rVV10 single points of the layers, together and alone, in VASP, 2 runs (6 atoms): 209 to 223 s each on 8 vCPUs (AMD EPYC, Intel Xeon)."]}